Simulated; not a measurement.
{"formula": "Sr6MgW4O18", "space_group": "P1", "property": "band gap and magnetic moments under pressure", "method": {"name": "r²SCAN+U (U = 3 eV on W), from cells of slightly less and more volume with the shape and atoms relaxed, at 0 K", "program": "dft", "known_error": "In our tests of r²SCAN on nine mostly stiff crystals without moments, the gap's dE/d ln V was on average 1.0 eV from the measured one and its dE/dP 7 meV per GPa, though a soft crystal's error per GPa can be many times that, and those tests say nothing of a magnet's slopes."}, "notes": ["The slopes leave out spin–orbit coupling, which can change them.", "The remaining notes are on the crystal's structure and ground state.", "The gap in r²SCAN+U may be too narrow, but a U on Mo or W can also open a gap in a crystal that is really a metal.", "The magnetic orders were compared without spin–orbit coupling, which is strong on W, and can change which is lowest.", "r²SCAN+U can choose the wrong magnetic order, or give one to a crystal that really has none.", "A U can give moments to a compound with one d electron that really has none, as it does the metal SrVO₃, and VO₂, whose ions really pair."], "caution": "The crystal's structure or ground state is in some doubt; see the notes after the results.", "values": {"gap_slope_with_pressure_meV_per_GPa": -15.6, "gap_slope_with_log_volume_eV": 1.33, "least_direct_gap_slope_with_log_volume_eV": 1.57, "log_moment_slope_with_log_volume": 0.1, "hydrostatic_bulk_modulus_GPa": 85.3}, "structure": {"cell": {"a": 6.807, "b": 7.147, "c": 8.96, "alpha": 78.31, "beta": 79.19, "gamma": 85.99}, "sites": [["Sr", "1a", 0, 0, 0], ["Sr", "1a", 0.1011, 0.9111, 0.5219], ["Sr", "1a", 0.2583, 0.3801, 0.2564], ["Sr", "1a", 0.4357, 0.2125, 0.7611], ["Sr", "1a", 0.6226, 0.6235, 0.4462], ["Sr", "1a", 0.7555, 0.5055, 0.0221], ["Mg", "1a", 0.6294, 0.7957, 0.768], ["W", "1a", 0.0116, 0.4344, 0.6381], ["W", "1a", 0.217, 0.6228, 0.8411], ["W", "1a", 0.5129, 0.9362, 0.137], ["W", "1a", 0.6882, 0.1003, 0.3608], ["O", "1a", 0.0111, 0.5929, 0.4504], ["O", "1a", 0.0852, 0.6167, 0.0402], ["O", "1a", 0.0804, 0.3456, 0.8521], ["O", "1a", 0.1483, 0.2318, 0.5745], ["O", "1a", 0.2868, 0.5682, 0.6293], ["O", "1a", 0.3065, 0.8808, 0.7786], ["O", "1a", 0.3107, 0.0854, 0.0618], ["O", "1a", 0.4225, 0.966, 0.3634], ["O", "1a", 0.4878, 0.6684, 0.1926], ["O", "1a", 0.4858, 0.5513, 0.8713], ["O", "1a", 0.5467, 0.3001, 0.4277], ["O", "1a", 0.6248, 0.2042, 0.1492], ["O", "1a", 0.6719, 0.9257, 0.9292], ["O", "1a", 0.703, 0.9333, 0.5492], ["O", "1a", 0.7576, 0.366, 0.6741], ["O", "1a", 0.7709, 0.8863, 0.2401], ["O", "1a", 0.932, 0.6733, 0.7524], ["O", "1a", 0.9422, 0.1828, 0.3143]], "relaxed_in": "r²SCAN+U (U = 3 eV on W)", "starting_structure": "a calculated one from the Alexandria database"}, "ground_state": {"method": "r²SCAN+U", "program": "dft", "energy_above_hull_meV_per_atom": 110, "band_gap_eV": 1.85, "band_gap_with_spin_orbit_eV": 1.75, "magnetic_order": "ferrimagnetic"}, "notes_on_the_results": {"notes": ["With 2% less and more volume (steps of 0.02 in ln V), and the shape and atoms relaxed, in the same magnetic order, the pressure changes by +1.79 and −1.62 GPa, which is a bulk modulus of 85.3 GPa. Each 1% of volume changes a by 0.23%, b by 0.30% and c by 0.47%, and the angles too.", "The r²SCAN+U gap changes by −29 meV when squeezed and by +24 meV when stretched, so dE/d ln V is 1.33 eV and dE/dP is −15.6 meV per GPa.", "The least direct gap changes by −33 meV when squeezed and by +30 meV when stretched, so its dE/d ln V is 1.57 eV and its dE/dP is −18.5 meV per GPa.", "The integral of the spin density's size, which is 0.08 μB per atom, changes by −0.18% when squeezed and by +0.23% when stretched, so d ln m/d ln V is 0.10.", "The remaining notes are on the crystal's structure and ground state.", "The lowest calculated mixture of competing phases rests on the fitted energy of W, with which that metal's compounds are usually off by 0.1 eV for each of its atoms, and seldom by over 0.3. Alloys and other metal-rich compounds of W are left out in r²SCAN+U, and one of them might lower the mixture.", "Its opposed W moments are equal, as in an antiferromagnet, and it counts as ferrimagnetic only because no symmetry relates their sites."]}, "run_times": {"this_property": ["r²SCAN+U relaxation in a fixed cell, 9 runs (29 atoms, 112 k-points, spin-polarised): from 5.7 min to 22 min (both of those: 9 steps) on 16 vCPUs, summing to 2.0 h.", "r²SCAN+U single point with band energies, 3 runs (29 atoms, 112 k-points, bands at 49 k-points, spin-polarised): 65 s to 4.9 min each on 16 vCPUs, summing to 7.1 min.", "Together these used 34 vCPU-hours."]}}